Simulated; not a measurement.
{"formula": "BaB6", "space_group": "Pm-3m", "property": "relaxed structure and ground state", "method": {"name": "PBE", "program": "dft", "in_general": "The crystal is relaxed with density functional theory in a plane-wave PAW code, using PBE, a GGA functional, with spin. DFT starts from a learned potential's guess (PET-MAD or PET-OMat) where that lies near the starting structure, and from the starting structure too where the guess goes far. A few collinear magnetic orders are tried wherever a moment survives, and the relaxation keeps the starting symmetry unless such an order lowers it. All this is at 0 K, for perfectly ordered crystals, without zero-point energy, spin–orbit coupling, a Hubbard U or long-range dispersion forces."}, "structure": {"cell": {"a": 4.269}, "sites": [["Ba", "1a", 0, 0, 0], ["B", "6f", 0.2052, 0.5, 0.5]], "relaxed_in": "PBE", "starting_structure": "a measured one from the Crystallography Open Database", "before_relaxation": {"space_group": "Pm-3m", "cell": {"a": 4.268}, "sites": [["Ba", "1a", 0, 0, 0], ["B", "6f", 0.207, 0.5, 0.5]]}}, "values": {"volume_Å3_per_atom": 11.12, "density_g_per_cm3": 4.31, "formation_energy_eV_per_atom": -0.432, "band_gap_eV": 0.0, "magnetic_order": "none"}, "measured": ["Measured at an unlisted temperature: a = 4.268 Å (Comptes Rendus Hebdomadaires des Seances de l'Academie des Sciences 234, 2621, 1952; COD 1009052). The relaxed volume is 0.1% larger. In the measured cell, the relaxed fractional coordinates put every atom within 0.01 Å of its measured place."], "notes_on_the_results": {"notes": ["Relaxed BaB₆: space group Pm-3m, 7 atoms in the primitive cell, 11.12 Å³ per atom, 4.31 g/cm³", "Neighbours: Ba has 24 B at 3.14 Å. B has 5 B (1 at 1.75 and 4 at 1.78 Å) and 4 Ba at 3.14 Å.", "Formation energy: −0.432 eV per atom, from bcc Ba (space group Im-3m) and α-rhombohedral B (space group R-3m).", "Magnetism: no moments survive from a start with parallel spins.", "Band gap (PBE): none, or under 0.05 eV, as the valence and conduction bands touch or nearly do. The density of states at the Fermi level, averaged over about 0.1 eV, is 0.02 per eV per atom."]}, "run_times": {"this_calculation": ["PBE single point, 4 runs (7 atoms): from 2 s (500 k-points) to 3 s (108 k-points, spin-polarised) on 4 vCPUs (Intel Xeon), summing to 9 s.", "PBE relaxation, 2 runs (7 atoms): 5 s (500 k-points, 4 steps) and 10 s (256 k-points, 5 steps) on 4 vCPUs (Intel Xeon).", "PBE single point with band energies, 4 runs (7 atoms, 250 k-points): from 1 s (bands at 14 k-points) to 6 s (bands at 340 k-points) on 4 vCPUs (Intel Xeon), summing to 14 s.", "Together these used 2.5 vCPU-minutes."]}}